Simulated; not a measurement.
{"formula": "ScGeTaO6", "space_group": "P4_2nm", "property": "phonon spectrum", "method": {"name": "harmonic phonons by finite displacements in r²SCAN", "program": "The DFT code for the forces and phonopy 4.13 for the interpolation, with our own scripts for the force constants and sums", "known_error": "In our tests of r²SCAN on insulators without moments, the highest optical frequency at Γ, without any longitudinal shift, was typically 1.3% from the measured one (91 crystals) and the entropy at 298 K 1.2% (62), with nine in ten within about 6 and 4%, but one soft polar mode was 30% too low."}, "notes": ["The force constants are from frozen waves at 6 distinct wavevectors, on a superlattice that is at least 9 Å across.", "The LO–TO splitting is from Born charges and ε∞ found by perturbation theory with r²SCAN.", "On a superlattice under 10 Å across the displacements may be off by 5% or more, since it has few of the long waves on which they rest.", "The sums over the modes are given whether or not the crystal survives to each temperature, and leave out anharmonicity and thermal expansion.", "An instability between the calculated wavevectors could be missed, as could a weak one to a uniform strain.", "The Debye temperature is that of a Debye spectrum with the same mean frequency, and can lie far from the usual one, which rests on the sound waves.", "The dispersion's lines are in the reciprocal axes of the conventional cell, and run from Γ up to the wave that doubles the primitive cell. A point with * is interpolated, which is least sure for the lowest branches, and can make a real mode imaginary. At ζ = 0 the longitudinal modes have their shift for that direction. On a superlattice under 10 Å across, a low mode with * can be off by half or more, as one was in our test of HfVGe.", "The values leave out spin–orbit coupling.", "The remaining notes are on the crystal's structure and ground state.", "The gap in r²SCAN is typically 20 to 30% too narrow, by our tests."], "structure": {"cell": {"a": 4.649, "c": 9.135}, "sites": [["Sc", "2a", 0, 0, 0], ["Ge", "2a", 0, 0, 0.3303], ["Ta", "2a", 0, 0, 0.6673], ["O", "4c", 0.1836, 0.1836, 0.4898], ["O", "4c", 0.1962, 0.1962, 0.178], ["O", "4c", 0.208, 0.208, 0.8192]], "relaxed_in": "r²SCAN", "starting_structure": "a calculated one from the Alexandria database"}, "values": {"has_imaginary_modes": false, "highest_frequency_cm-1": 844, "optical_frequencies_at_gamma_cm-1": [80, 80, 139, 146, 146, 150, 197, 217, 217, 241, 241, 262, 264, 271, 271, 291, 291, 292, 311, 311, 331, 331, 333, 348, 354, 375, 425, 425, 438, 445, 445, 454, 477, 478, 478, 517, 518, 518, 532, 532, 539, 549, 634, 634, 638, 649, 704, 725, 726, 813, 844], "frequencies_at_zone_boundary_cm-1": {"Z": [58, 58, 68, 68, 141, 141, 143, 143, 162, 162, 205, 205, 240, 240, 252, 252, 278, 278, 287, 287, 304, 304, 310, 310, 337, 337, 375, 375, 424, 424, 440, 440, 447, 447, 480, 480, 489, 489, 513, 513, 537, 537, 547, 547, 634, 634, 642, 642, 705, 705, 739, 739, 833, 833], "M": [65, 65, 84, 84, 121, 121, 135, 135, 180, 180, 229, 229, 252, 252, 268, 268, 291, 291, 308, 308, 323, 323, 343, 343, 350, 350, 364, 364, 364, 364, 416, 416, 443, 443, 464, 464, 465, 465, 496, 496, 508, 508, 524, 524, 564, 564, 633, 633, 722, 722, 773, 773, 817, 817], "A": [68, 68, 86, 86, 122, 122, 162, 173, 196, 196, 238, 238, 241, 245, 247, 258, 265, 265, 281, 281, 322, 325, 338, 346, 359, 359, 379, 379, 381, 385, 411, 426, 438, 438, 456, 467, 467, 475, 487, 487, 500, 511, 511, 547, 564, 564, 633, 633, 702, 741, 767, 778, 807, 823], "X": [107, 107, 125, 125, 139, 139, 171, 171, 182, 182, 201, 201, 243, 243, 248, 248, 269, 269, 295, 295, 305, 305, 335, 335, 359, 359, 372, 372, 388, 388, 411, 411, 438, 438, 454, 454, 499, 499, 518, 518, 536, 536, 581, 581, 617, 617, 655, 655, 685, 685, 761, 761, 827, 827], "R": [114, 114, 117, 117, 149, 149, 174, 174, 184, 184, 211, 211, 235, 235, 245, 245, 278, 278, 289, 289, 297, 297, 313, 313, 362, 362, 375, 375, 388, 388, 408, 408, 440, 440, 466, 466, 502, 502, 509, 509, 542, 542, 584, 584, 618, 618, 654, 654, 680, 680, 769, 769, 820, 820]}, "dispersion_cm-1": {"(ζ, 0, 0)": {"ζ = 0": [0, 0, 0, 80, 80, 139, 146, 148, 150, 197, 217, 226, 241, 248, 262, 264, 271, 290, 291, 292, 308, 311, 331, 331, 333, 348, 354, 375, 405, 425, 427, 438, 445, 446, 454, 477, 478, 484, 517, 518, 531, 532, 539, 549, 607, 634, 638, 649, 704, 725, 726, 795, 813, 844], "ζ = 1/4*": [67, 91, 98, 102, 111, 128, 154, 159, 174, 193, 212, 215, 220, 234, 260, 278, 279, 281, 286, 299, 315, 316, 317, 327, 334, 356, 363, 382, 405, 408, 413, 433, 437, 444, 444, 469, 487, 491, 501, 530, 539, 540, 547, 569, 619, 619, 630, 661, 703, 710, 729, 789, 817, 838], "ζ = 1/2": [107, 107, 125, 125, 139, 139, 171, 171, 182, 182, 201, 201, 243, 243, 248, 248, 269, 269, 295, 295, 305, 305, 335, 335, 359, 359, 372, 372, 388, 388, 411, 411, 438, 438, 454, 454, 499, 499, 518, 518, 536, 536, 581, 581, 617, 617, 655, 655, 685, 685, 761, 761, 827, 827]}, "(ζ, ζ, 0)": {"ζ = 0": [0, 0, 0, 80, 80, 139, 146, 148, 150, 197, 217, 226, 241, 248, 262, 264, 271, 290, 291, 292, 308, 311, 331, 331, 333, 348, 354, 375, 405, 425, 427, 438, 445, 446, 454, 477, 478, 484, 517, 518, 531, 532, 539, 549, 607, 634, 638, 649, 704, 725, 726, 795, 813, 844], "ζ = 1/4*": [72, 82, 86, 123, 127, 137, 138, 175, 188, 189, 206, 215, 233, 245, 248, 271, 273, 290, 294, 296, 307, 317, 325, 334, 340, 355, 363, 385, 393, 399, 409, 418, 435, 446, 460, 460, 484, 485, 494, 520, 523, 540, 549, 561, 604, 613, 632, 646, 680, 728, 747, 788, 818, 836], "ζ = 1/2": [65, 65, 84, 84, 121, 121, 135, 135, 180, 180, 229, 229, 252, 252, 268, 268, 291, 291, 308, 308, 323, 323, 343, 343, 350, 350, 364, 364, 364, 364, 416, 416, 443, 443, 464, 464, 465, 465, 496, 496, 508, 508, 524, 524, 564, 564, 633, 633, 722, 722, 773, 773, 817, 817]}, "(0, 0, ζ)": {"ζ = 0": [0, 0, 0, 80, 80, 139, 146, 146, 150, 197, 217, 217, 241, 241, 262, 264, 271, 271, 291, 291, 300, 311, 311, 331, 331, 333, 348, 365, 425, 425, 438, 445, 445, 454, 477, 478, 478, 508, 518, 518, 532, 532, 539, 546, 634, 634, 638, 649, 704, 709, 726, 753, 818, 844], "ζ = 1/4*": [35, 35, 77, 77, 77, 144, 144, 145, 161, 184, 210, 210, 241, 248, 248, 274, 274, 278, 279, 289, 289, 311, 311, 325, 334, 334, 361, 373, 425, 425, 441, 442, 442, 452, 479, 479, 480, 502, 515, 515, 535, 535, 543, 548, 634, 634, 639, 646, 704, 708, 730, 749, 823, 841], "ζ = 1/2": [58, 58, 68, 68, 141, 141, 143, 143, 162, 162, 205, 205, 240, 240, 252, 252, 278, 278, 287, 287, 304, 304, 310, 310, 337, 337, 375, 375, 424, 424, 440, 440, 447, 447, 480, 480, 489, 489, 513, 513, 537, 537, 547, 547, 634, 634, 642, 642, 705, 705, 739, 739, 833, 833]}}, "density_of_states": {"bin_width_cm-1": 50, "percent_of_modes": [0, 4, 8, 7, 8, 11, 9, 8, 8, 8, 7, 4, 5, 2, 3, 3, 4]}, "mean_frequency_cm-1": 394, "mean_frequency_by_element_cm-1": {"Sc": 283, "Ge": 267, "Ta": 176, "O": 470}, "debye_temperature_of_the_mean_frequency_K": 756, "widest_gap_cm-1": 11, "branch_groups": [{"branches": 52, "range_cm-1": [0, 796], "kinetic_energy_percent": {"O": 66, "Ge": 11, "Sc": 11, "Ta": 12}}, {"branches": 2, "range_cm-1": [807, 844], "kinetic_energy_percent": {"O": 97}}], "zero_point_energy_meV_per_atom": 73.3, "vibrational_free_energy_meV_per_atom": {"50 K": 73, "100 K": 72, "200 K": 65, "298 K": 51, "600 K": -25, "1000 K": -182}, "vibrational_entropy_J_per_K_mol_atoms": {"50 K": 0.8, "100 K": 3.4, "200 K": 10.2, "298 K": 16.7, "600 K": 31.3, "1000 K": 43.3}, "isochoric_heat_capacity_J_per_K_mol_atoms": {"50 K": 1.9, "100 K": 6.2, "200 K": 13.9, "298 K": 18.3, "600 K": 22.8, "1000 K": 24.1}, "isochoric_specific_heat_at_298_K_J_per_g_K": 0.416, "mean_on_site_force_constant_N_per_m": {"Sc": 253, "Ge": 372, "Ta": 491, "O": 240}, "rms_displacement_along_one_axis_at_298_K_Å": {"Sc": 0.066, "Ge": 0.056, "Ta": 0.055, "O": 0.07}, "rms_displacement_along_one_axis_at_0_K_Å": {"Sc": 0.041, "Ge": 0.033, "Ta": 0.027, "O": 0.052}, "rms_displacement_by_axis_at_298_K_Å": {"Sc": {"c": 0.055, "perpendicular to c": 0.071}, "Ge": {"c": 0.05, "perpendicular to c": 0.058}, "Ta": {"c": 0.048, "perpendicular to c": 0.058}, "O": {"c": 0.065, "perpendicular to c": 0.073}}}, "ground_state": {"method": "r²SCAN", "program": "dft", "energy_above_hull_meV_per_atom": 57, "magnetic_order": "none"}, "notes_on_the_results": {"notes": ["The optical frequencies at Γ are without the shift of the longitudinal modes, which takes none above the highest.", "The zone's boundary is listed only where a wave doubles the cell. The softest mode there has 59% of its kinetic energy on Ta, 18% on Ge and 15% on O, and moves the atoms mostly perpendicular to c. Ta moves furthest."]}, "run_times": {"this_property": ["r²SCAN single point, 19 runs (18 atoms, 64 k-points): 15 to 24 s each on 4 vCPUs (AMD EPYC), summing to 7.0 min.", "r²SCAN single point, 55 runs (36 atoms, 32 k-points): 14 to 23 s each on 16 vCPUs (AMD EPYC), summing to 16 min.", "r²SCAN DFPT permittivity and Born charges with their ground state (18 atoms, 64 k-points, further k-points of its own for the field's response): 15 s on 16 vCPUs (AMD EPYC).", "phonopy, phonon spectrum and thermal properties from given force constants (18 atoms): 3 s on 4 vCPUs (AMD EPYC).", "phonopy, phonon density of states from given force constants (18 atoms): 2 s on 4 vCPUs (AMD EPYC).", "phonopy, phonon dispersion from given force constants (18 atoms): 1 s on 4 vCPUs (AMD EPYC).", "Together these used 4.9 vCPU-hours."]}}